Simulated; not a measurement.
{"formula": "ScGeMoO6", "space_group": "P4_2nm", "property": "phonon spectrum", "method": {"name": "harmonic phonons by finite displacements in r²SCAN+U", "program": "The DFT code for the forces and phonopy 4.13 for the interpolation, with our own scripts for the force constants and sums", "known_error": "In our tests of r²SCAN on magnetic insulators, mostly with a U, the highest optical frequency at Γ, without any longitudinal shift, was typically 1% from the measured one and at worst 35% (17 crystals), and the entropy, which lacks the spins' part, up to 22% too low (4)."}, "notes": ["The force constants are from frozen waves at 6 distinct wavevectors, on a superlattice that is at least 9 Å across.", "The LO–TO splitting is from Born charges and ε∞ found by perturbation theory with PBEsol+U, on the crystal as relaxed in PBEsol+U, with a U of 4.38 eV on Mo, so the longitudinal modes and the highest frequency are less sure than the rest.", "On a superlattice under 10 Å across the displacements may be off by 5% or more, since it has few of the long waves on which they rest.", "The sums over the modes are given whether or not the crystal survives to each temperature, and leave out anharmonicity, thermal expansion and the spins' part.", "An instability between the calculated wavevectors could be missed, as could a weak one to a uniform strain.", "The Debye temperature is that of a Debye spectrum with the same mean frequency, and can lie far from the usual one, which rests on the sound waves.", "The dispersion's lines are in the reciprocal axes of the conventional cell, and run from Γ up to the wave that doubles the primitive cell. A point with * is interpolated, which is least sure for the lowest branches, and can make a real mode imaginary. At ζ = 0 the longitudinal modes have their shift for that direction. On a superlattice under 10 Å across, a low mode with * can be off by half or more, as one was in our test of HfVGe.", "The remaining notes are on the crystal's structure and ground state.", "The gap in r²SCAN+U may be too narrow, but a U on Mo or W can also open a gap in a crystal that is really a metal.", "r²SCAN+U can choose the wrong magnetic order, or give one to a crystal that really has none.", "A U can give moments to a compound with one d electron that really has none, as it does the metal SrVO₃, and VO₂, whose ions really pair."], "values": {"has_imaginary_modes": false, "highest_frequency_cm-1": 819, "optical_frequencies_at_gamma_cm-1": [108, 108, 142, 142, 143, 161, 199, 199, 205, 268, 268, 268, 285, 285, 285, 310, 314, 315, 315, 322, 322, 338, 348, 360, 360, 370, 426, 441, 441, 451, 459, 459, 476, 476, 490, 500, 513, 513, 531, 563, 581, 581, 591, 621, 621, 634, 672, 735, 737, 786, 819], "frequencies_at_zone_boundary_cm-1": {"Z": [68, 68, 78, 78, 155, 155, 165, 165, 167, 167, 190, 190, 238, 238, 242, 242, 293, 293, 313, 313, 318, 318, 341, 341, 355, 355, 362, 362, 438, 438, 441, 441, 453, 453, 479, 479, 495, 495, 514, 514, 545, 545, 579, 579, 606, 606, 621, 621, 690, 690, 743, 743, 806, 806], "A": [78, 78, 113, 113, 147, 147, 188, 198, 222, 222, 235, 235, 238, 250, 250, 264, 264, 266, 292, 292, 322, 324, 335, 345, 364, 364, 398, 398, 412, 412, 414, 422, 436, 436, 450, 450, 463, 473, 492, 500, 500, 531, 535, 535, 602, 602, 613, 613, 702, 704, 759, 767, 794, 801], "M": [78, 78, 120, 120, 138, 138, 141, 141, 198, 198, 233, 233, 258, 258, 274, 274, 321, 321, 323, 323, 330, 330, 334, 334, 340, 340, 355, 355, 410, 410, 414, 414, 435, 435, 458, 458, 484, 484, 497, 497, 506, 506, 528, 528, 606, 606, 613, 613, 706, 706, 761, 761, 799, 799], "X": [127, 127, 164, 164, 170, 170, 179, 179, 194, 194, 213, 213, 249, 249, 252, 252, 278, 278, 292, 292, 306, 306, 349, 349, 354, 354, 364, 364, 403, 403, 422, 422, 433, 433, 482, 482, 492, 492, 505, 505, 535, 535, 575, 575, 605, 605, 658, 658, 701, 701, 744, 744, 812, 812], "R": [134, 134, 161, 161, 165, 165, 190, 190, 203, 203, 216, 216, 238, 238, 252, 252, 282, 282, 291, 291, 304, 304, 317, 317, 358, 358, 387, 387, 400, 400, 410, 410, 443, 443, 475, 475, 491, 491, 510, 510, 530, 530, 584, 584, 605, 605, 671, 671, 675, 675, 765, 765, 799, 799]}, "dispersion_cm-1": {"(ζ, 0, 0)": {"ζ = 0": [0, 0, 0, 108, 123, 142, 142, 143, 161, 199, 205, 261, 268, 268, 272, 285, 285, 302, 310, 314, 315, 317, 322, 338, 348, 353, 360, 370, 401, 426, 441, 441, 451, 459, 461, 476, 486, 490, 500, 513, 531, 547, 563, 581, 591, 612, 621, 634, 672, 735, 737, 780, 786, 819], "ζ = 1/4*": [77, 106, 131, 131, 139, 144, 155, 156, 179, 210, 225, 235, 243, 245, 261, 269, 274, 292, 310, 314, 321, 323, 333, 335, 345, 351, 355, 386, 401, 414, 423, 434, 442, 448, 469, 476, 480, 498, 499, 517, 526, 540, 571, 585, 592, 605, 620, 672, 687, 722, 723, 772, 798, 818], "ζ = 1/2": [127, 127, 164, 164, 170, 170, 179, 179, 194, 194, 213, 213, 249, 249, 252, 252, 278, 278, 292, 292, 306, 306, 349, 349, 354, 354, 364, 364, 403, 403, 422, 422, 433, 433, 482, 482, 492, 492, 505, 505, 535, 535, 575, 575, 605, 605, 658, 658, 701, 701, 744, 744, 812, 812]}, "(ζ, ζ, 0)": {"ζ = 0": [0, 0, 0, 108, 123, 142, 142, 143, 161, 199, 205, 261, 268, 268, 272, 285, 285, 302, 310, 314, 315, 317, 322, 338, 348, 353, 360, 370, 401, 426, 441, 441, 451, 459, 461, 476, 486, 490, 500, 513, 531, 547, 563, 581, 591, 612, 621, 634, 672, 735, 737, 780, 786, 819], "ζ = 1/4*": [82, 99, 122, 133, 149, 158, 178, 181, 198, 199, 218, 226, 229, 248, 252, 278, 287, 301, 305, 307, 318, 318, 324, 337, 350, 360, 363, 383, 392, 412, 426, 429, 436, 453, 459, 465, 486, 493, 494, 520, 521, 536, 562, 568, 591, 597, 615, 663, 694, 717, 727, 776, 803, 815], "ζ = 1/2": [78, 78, 120, 120, 138, 138, 141, 141, 198, 198, 233, 233, 258, 258, 274, 274, 321, 321, 323, 323, 330, 330, 334, 334, 340, 340, 355, 355, 410, 410, 414, 414, 435, 435, 458, 458, 484, 484, 497, 497, 506, 506, 528, 528, 606, 606, 613, 613, 706, 706, 761, 761, 799, 799]}, "(0, 0, ζ)": {"ζ = 0": [0, 0, 0, 108, 108, 142, 142, 143, 161, 199, 199, 205, 268, 268, 268, 285, 285, 285, 310, 315, 315, 318, 322, 322, 346, 348, 360, 360, 426, 441, 441, 451, 459, 459, 476, 476, 490, 498, 513, 513, 531, 559, 581, 581, 586, 621, 621, 634, 672, 689, 735, 749, 787, 819], "ζ = 1/4*": [40, 40, 81, 97, 97, 149, 152, 152, 176, 190, 196, 196, 243, 253, 253, 284, 284, 290, 290, 317, 317, 330, 330, 338, 341, 358, 358, 362, 432, 440, 440, 448, 455, 455, 478, 478, 492, 498, 514, 514, 535, 555, 580, 580, 592, 621, 621, 623, 681, 691, 738, 746, 794, 815], "ζ = 1/2": [68, 68, 78, 78, 155, 155, 165, 165, 167, 167, 190, 190, 238, 238, 242, 242, 293, 293, 313, 313, 318, 318, 341, 341, 355, 355, 362, 362, 438, 438, 441, 441, 453, 453, 479, 479, 495, 495, 514, 514, 545, 545, 579, 579, 606, 606, 621, 621, 690, 690, 743, 743, 806, 806]}}, "density_of_states": {"bin_width_cm-1": 50, "percent_of_modes": [0, 2, 6, 9, 9, 9, 11, 7, 9, 9, 7, 4, 5, 3, 3, 4, 2]}, "mean_frequency_cm-1": 399, "mean_frequency_by_element_cm-1": {"Sc": 281, "Ge": 260, "Mo": 255, "O": 466}, "debye_temperature_of_the_mean_frequency_K": 766, "widest_gap_cm-1": 0, "zero_point_energy_meV_per_atom": 74.3, "vibrational_free_energy_meV_per_atom": {"50 K": 74, "100 K": 73, "200 K": 67, "298 K": 54, "600 K": -20, "1000 K": -173}, "vibrational_entropy_J_per_K_mol_atoms": {"50 K": 0.5, "100 K": 2.8, "200 K": 9.4, "298 K": 15.8, "600 K": 30.4, "1000 K": 42.5}, "isochoric_heat_capacity_J_per_K_mol_atoms": {"50 K": 1.5, "100 K": 5.8, "200 K": 13.7, "298 K": 18.2, "600 K": 22.8, "1000 K": 24.1}, "isochoric_specific_heat_at_298_K_J_per_g_K": 0.528, "mean_on_site_force_constant_N_per_m": {"Sc": 251, "Ge": 357, "Mo": 489, "O": 235}, "rms_displacement_along_one_axis_at_298_K_Å": {"Sc": 0.065, "Ge": 0.057, "Mo": 0.053, "O": 0.07}, "rms_displacement_along_one_axis_at_0_K_Å": {"Sc": 0.041, "Ge": 0.034, "Mo": 0.03, "O": 0.053}, "rms_displacement_by_axis_at_298_K_Å": {"Sc": {"c": 0.06, "perpendicular to c": 0.068}, "Ge": {"c": 0.053, "perpendicular to c": 0.058}, "Mo": {"c": 0.05, "perpendicular to c": 0.055}, "O": {"c": 0.065, "perpendicular to c": 0.073}}}, "structure": {"cell": {"a": 4.59, "c": 9.198}, "sites": [["Sc", "2a", 0, 0, 0], ["Ge", "2a", 0, 0, 0.3373], ["Mo", "2a", 0, 0, 0.6687], ["O", "4c", 0.1839, 0.1839, 0.4988], ["O", "4c", 0.2036, 0.2036, 0.1845], ["O", "4c", 0.2101, 0.2101, 0.8319]], "relaxed_in": "r²SCAN+U (U = 2.7 eV on Mo)", "starting_structure": "a calculated one from the Alexandria database"}, "ground_state": {"method": "r²SCAN+U", "program": "dft", "energy_above_hull_meV_per_atom": 51, "magnetic_order": "antiferromagnetic"}, "notes_on_the_results": {"notes": ["The optical frequencies at Γ are without the shift of the longitudinal modes, which takes none above the highest.", "The zone's boundary is listed only where a wave doubles the cell. The softest mode there has 37% of its kinetic energy on Mo, 28% on Ge, 21% on Sc and 13% on O, and moves the atoms mostly perpendicular to c. Sc moves furthest.", "The spectrum has no gap wider than 6 cm⁻¹.", "The forces are those of its calculated antiferromagnetic order at 0 K."]}, "run_times": {"this_property": ["r²SCAN+U single point (18 atoms, 128 k-points, spin-polarised): 49 s on 4 vCPUs (AMD EPYC).", "r²SCAN+U single point, 73 runs (spin-polarised): from 22 s (18 atoms, 128 k-points) to 66 s (36 atoms, 64 k-points) on 16 vCPUs (AMD EPYC), summing to 59 min.", "PBEsol+U single point, 5 runs (18 atoms, spin-polarised): from 13 s (32 k-points, light settings) to 38 s (192 k-points) on 4 vCPUs (AMD EPYC), summing to 1.7 min.", "PBEsol+U search for the lowest filling of the orbitals, 2 runs (18 atoms, 16 k-points, spin-polarised, light settings): 9 to 58 s each on 4 vCPUs (AMD EPYC).", "PBEsol+U relaxation (18 atoms, 75 k-points, spin-polarised, 6 steps): 12 s on 16 vCPUs (AMD EPYC).", "PBEsol+U single point with band energies, 2 runs (18 atoms, 192 k-points, spin-polarised): 19 s (bands at 31 k-points) and 21 s (bands at 88 k-points) on 16 vCPUs (AMD EPYC).", "PBEsol+U DFPT permittivity and Born charges with their ground state (18 atoms, 72 k-points, further k-points of its own for the field's response, spin-polarised): 39 s on 16 vCPUs (AMD EPYC).", "phonopy, phonon spectrum and thermal properties from given force constants (18 atoms): 2 s on 4 vCPUs (AMD EPYC).", "phonopy, phonon density of states from given force constants (18 atoms): 2 s on 4 vCPUs (AMD EPYC).", "phonopy, phonon dispersion from given force constants (18 atoms): 1 s on 4 vCPUs (AMD EPYC).", "Together these used 16 vCPU-hours."]}}